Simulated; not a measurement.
{"formula": "GdY3V4O16", "space_group": "C222", "property": "phonon spectrum", "method": {"name": "harmonic phonons by finite displacements in r²SCAN", "program": "The DFT code for the forces and phonopy 4.13 for the interpolation, with our own scripts for the force constants and sums", "known_error": "In our tests of r²SCAN on magnetic insulators, mostly with a U, the highest optical frequency at Γ, without any longitudinal shift, was typically 1% from the measured one and at worst 35% (17 crystals), and the entropy, which lacks the spins' part, up to 22% too low (4)."}, "notes": ["The force constants are from frozen waves at 6 distinct wavevectors, on a superlattice that is at least 11 Å across.", "The LO–TO splitting is from Born charges and ε∞ found by perturbation theory with PBEsol+U, on the crystal as relaxed in PBEsol+U, with a U of 2.4 eV on V, so the longitudinal modes and the highest frequency are less sure than the rest.", "The optical frequencies at Γ are without the shift of the longitudinal modes.", "The sums over the modes are given whether or not the crystal survives to each temperature, and leave out anharmonicity, thermal expansion and the spins' part.", "An instability between the calculated wavevectors could be missed, as could a weak one to a uniform strain.", "The Debye temperature is that of a Debye spectrum with the same mean frequency, and can lie far from the usual one, which rests on the sound waves.", "The dispersion's lines are in the reciprocal axes of the conventional cell, and run from Γ up to the wave that doubles the primitive cell. A point with * is interpolated, which is least sure for the lowest branches, and can make a real mode imaginary. At ζ = 0 the longitudinal modes have their shift for that direction.", "Wavevectors q are in the reciprocal axes of the conventional cell. After ≡ comes the shortest equivalent one.", "The remaining notes are on the crystal's structure and ground state.", "In a wide-gap oxide of Ti, V, Nb, Ta, Mo or W, the gap in r²SCAN is typically 0 to 15% below the measured edge of absorption, by our tests.", "r²SCAN can choose the wrong magnetic order, or give one to a crystal that really has none."], "caution": "The crystal's structure or ground state is in some doubt; see the notes after the results.", "structure": {"cell": {"a": 6.298, "b": 10.111, "c": 10.114}, "sites": [["Gd", "2a", 0, 0, 0], ["Y", "2c", 0.5, 0, 0.5], ["Y", "4k", 0.25, 0.25, 0.2511], ["V", "2b", 0, 0.5, 0], ["V", "2d", 0, 0, 0.5], ["V", "4k", 0.25, 0.25, 0.7475], ["O", "8l", 0.0759, 0.1591, 0.8394], ["O", "8l", 0.0763, 0.3421, 0.6564], ["O", "8l", 0.1717, 0.4076, 0.0923], ["O", "8l", 0.1733, 0.0918, 0.4081]], "relaxed_in": "r²SCAN", "starting_structure": "a calculated one from the Materials Project"}, "values": {"has_imaginary_modes": false, "highest_frequency_cm-1": 966, "optical_frequencies_at_gamma_cm-1": [89, 91, 96, 122, 129, 137, 137, 149, 152, 154, 163, 164, 166, 168, 169, 172, 179, 188, 195, 200, 203, 225, 226, 228, 252, 252, 254, 254, 259, 261, 261, 262, 262, 266, 304, 306, 310, 310, 337, 337, 340, 341, 348, 381, 389, 389, 430, 430, 450, 455, 468, 474, 488, 792, 792, 810, 811, 819, 828, 834, 836, 845, 845, 889, 893, 896, 912, 913, 916], "highest_longitudinal_frequency_at_gamma_cm-1": 955, "frequencies_at_zone_boundary_cm-1": {"q = (0, 0, 1/2)": [50, 54, 70, 75, 91, 98, 112, 114, 130, 131, 144, 147, 148, 160, 164, 168, 169, 171, 173, 176, 189, 197, 220, 222, 225, 226, 234, 240, 247, 251, 252, 254, 271, 274, 276, 277, 286, 290, 312, 313, 314, 314, 334, 336, 371, 372, 372, 372, 399, 401, 449, 451, 456, 460, 481, 484, 798, 798, 817, 819, 830, 831, 840, 844, 863, 864, 898, 900, 906, 907, 932, 934], "q = (1, 0, 0) ≡ (0, 1, 0)": [57, 57, 87, 96, 115, 124, 125, 137, 138, 144, 159, 160, 164, 168, 169, 172, 172, 175, 179, 182, 188, 188, 196, 203, 225, 228, 242, 244, 254, 254, 260, 261, 263, 263, 268, 268, 289, 292, 297, 297, 304, 306, 337, 337, 340, 341, 373, 373, 411, 412, 430, 431, 467, 474, 484, 489, 785, 785, 810, 811, 835, 836, 858, 858, 889, 893, 893, 894, 904, 905, 913, 916], "q = (1/2, 1/2, 1/2)": [80, 81, 102, 103, 122, 123, 128, 130, 131, 133, 134, 138, 152, 152, 160, 167, 185, 192, 194, 202, 205, 208, 216, 217, 232, 237, 252, 253, 254, 256, 258, 259, 267, 268, 285, 286, 290, 291, 311, 312, 330, 330, 331, 333, 345, 345, 363, 366, 397, 399, 416, 418, 456, 458, 509, 510, 798, 798, 803, 803, 803, 804, 838, 839, 850, 851, 895, 898, 903, 904, 960, 961], "q = (1, 0, 1/2) ≡ (0, 1, 1/2)": [85, 85, 85, 91, 111, 115, 119, 122, 148, 149, 157, 158, 162, 165, 169, 172, 175, 180, 181, 181, 189, 190, 190, 192, 232, 233, 234, 237, 253, 257, 258, 260, 264, 266, 267, 268, 297, 298, 299, 299, 310, 310, 312, 312, 363, 363, 364, 364, 419, 420, 420, 423, 472, 480, 481, 482, 797, 797, 798, 798, 843, 845, 846, 847, 893, 896, 898, 898, 904, 905, 907, 910], "q = (1/2, 1/2, 0)": [97, 100, 112, 115, 116, 116, 120, 123, 129, 129, 138, 138, 139, 140, 166, 178, 182, 189, 194, 199, 203, 204, 210, 211, 233, 236, 246, 247, 259, 259, 262, 267, 278, 278, 282, 283, 287, 288, 314, 314, 325, 327, 330, 330, 354, 355, 360, 363, 394, 396, 416, 418, 458, 460, 504, 505, 797, 798, 799, 799, 808, 808, 827, 828, 867, 868, 894, 898, 902, 903, 958, 960]}, "dispersion_cm-1": {"(ζ, 0, 0)": {"ζ = 0": [0, 0, 0, 89, 91, 96, 122, 129, 137, 137, 149, 152, 154, 163, 164, 165, 168, 169, 172, 179, 188, 195, 200, 203, 225, 228, 252, 252, 253, 254, 259, 261, 261, 262, 262, 266, 304, 306, 310, 310, 337, 337, 340, 341, 341, 348, 381, 389, 389, 429, 430, 455, 455, 468, 474, 488, 792, 792, 810, 811, 827, 834, 836, 845, 845, 889, 893, 896, 912, 913, 916, 955], "ζ = 1/2*": [71, 74, 99, 103, 113, 128, 128, 136, 137, 139, 139, 141, 144, 145, 161, 168, 182, 190, 193, 199, 210, 210, 218, 223, 226, 241, 245, 252, 253, 258, 259, 260, 262, 274, 277, 292, 292, 300, 303, 318, 321, 323, 333, 336, 346, 347, 368, 371, 385, 408, 408, 419, 457, 474, 477, 519, 794, 795, 797, 802, 808, 816, 818, 835, 840, 894, 899, 899, 903, 924, 926, 965], "ζ = 1": [57, 57, 87, 96, 115, 124, 125, 137, 138, 144, 159, 160, 164, 168, 169, 172, 172, 175, 179, 182, 188, 188, 196, 203, 225, 228, 242, 244, 254, 254, 260, 261, 263, 263, 268, 268, 289, 292, 297, 297, 304, 306, 337, 337, 340, 341, 373, 373, 411, 412, 430, 431, 467, 474, 484, 489, 785, 785, 810, 811, 835, 836, 858, 858, 889, 893, 893, 894, 904, 905, 913, 916]}, "(0, ζ, 0)": {"ζ = 0": [0, 0, 0, 89, 91, 96, 123, 129, 137, 137, 149, 152, 155, 163, 164, 166, 168, 169, 172, 179, 188, 200, 203, 221, 225, 226, 228, 252, 252, 253, 254, 259, 261, 262, 262, 266, 301, 304, 306, 310, 310, 337, 337, 340, 341, 348, 381, 389, 389, 429, 430, 450, 455, 468, 474, 488, 792, 810, 811, 819, 828, 834, 836, 845, 845, 889, 893, 896, 912, 913, 916, 929], "ζ = 1/2*": [42, 73, 88, 90, 97, 110, 112, 117, 133, 141, 147, 156, 159, 160, 164, 169, 171, 175, 177, 178, 189, 190, 196, 219, 231, 232, 235, 236, 249, 250, 257, 258, 266, 267, 272, 275, 290, 298, 300, 309, 309, 314, 317, 335, 366, 366, 370, 372, 399, 420, 421, 450, 455, 475, 482, 485, 797, 799, 799, 817, 827, 844, 844, 846, 864, 895, 899, 899, 904, 905, 908, 929], "ζ = 1": [57, 57, 87, 96, 115, 124, 125, 137, 138, 144, 159, 160, 164, 168, 169, 172, 172, 175, 179, 182, 188, 188, 196, 203, 225, 228, 242, 244, 254, 254, 260, 261, 263, 263, 268, 268, 289, 292, 297, 297, 304, 306, 337, 337, 340, 341, 373, 373, 411, 412, 430, 431, 467, 474, 484, 489, 785, 785, 810, 811, 835, 836, 858, 858, 889, 893, 893, 894, 904, 905, 913, 916]}, "(0, 0, ζ)": {"ζ = 0": [0, 0, 0, 89, 91, 96, 122, 129, 137, 137, 149, 153, 154, 163, 164, 165, 168, 169, 172, 179, 193, 195, 203, 221, 225, 226, 228, 252, 252, 254, 254, 259, 261, 262, 262, 266, 300, 305, 306, 310, 310, 337, 337, 340, 341, 348, 381, 389, 389, 430, 430, 450, 455, 468, 474, 488, 792, 810, 811, 819, 828, 834, 836, 845, 845, 889, 893, 896, 912, 913, 916, 929], "ζ = 1/4*": [27, 38, 49, 75, 96, 98, 123, 128, 130, 135, 141, 145, 153, 162, 163, 169, 170, 171, 177, 178, 183, 196, 214, 222, 225, 226, 230, 248, 248, 252, 253, 254, 266, 268, 270, 272, 290, 298, 309, 310, 321, 323, 325, 344, 355, 356, 384, 384, 387, 415, 442, 452, 454, 464, 477, 486, 793, 804, 815, 819, 829, 832, 838, 845, 850, 879, 896, 899, 905, 910, 927, 931], "ζ = 1/2": [50, 54, 70, 75, 91, 98, 112, 114, 130, 131, 144, 147, 148, 160, 164, 168, 169, 171, 173, 176, 189, 197, 220, 222, 225, 226, 234, 240, 247, 251, 252, 254, 271, 274, 276, 277, 286, 290, 312, 313, 314, 314, 334, 336, 371, 372, 372, 372, 399, 401, 449, 451, 456, 460, 481, 484, 798, 798, 817, 819, 830, 831, 840, 844, 863, 864, 898, 900, 906, 907, 932, 934]}}, "density_of_states": {"bin_width_cm-1": 50, "percent_of_modes": [0, 4, 13, 13, 9, 14, 9, 6, 4, 5, 1, 0, 0, 0, 0, 3, 8, 5, 5, 1]}, "mean_frequency_cm-1": 387, "mean_frequency_by_element_cm-1": {"Gd": 136, "Y": 181, "V": 431, "O": 431}, "debye_temperature_of_the_mean_frequency_K": 743, "widest_gap_cm-1": 265, "branch_groups": [{"branches": 56, "range_cm-1": [0, 519], "kinetic_energy_percent": {"O": 64, "Y": 16, "V": 15}}, {"branches": 16, "range_cm-1": [784, 966], "kinetic_energy_percent": {"O": 76, "V": 23}}], "zero_point_energy_meV_per_atom": 72.1, "vibrational_free_energy_meV_per_atom": {"50 K": 72, "100 K": 70, "200 K": 61, "298 K": 45, "600 K": -41, "1000 K": -209}, "vibrational_entropy_J_per_K_mol_atoms": {"50 K": 1.1, "100 K": 4.7, "200 K": 12.8, "298 K": 19.5, "600 K": 34.1, "1000 K": 46.0}, "isochoric_heat_capacity_J_per_K_mol_atoms": {"50 K": 2.7, "100 K": 8.3, "200 K": 15.0, "298 K": 18.5, "600 K": 22.7, "1000 K": 24.0}, "isochoric_specific_heat_at_298_K_J_per_g_K": 0.502, "mean_on_site_force_constant_N_per_m": {"Gd": 215, "Y": 203, "V": 819, "O": 244}, "rms_displacement_along_one_axis_at_298_K_Å": {"Gd": 0.068, "Y": 0.069, "V": 0.067, "O": 0.096}, "rms_displacement_along_one_axis_at_0_K_Å": {"Gd": 0.031, "Y": 0.035, "V": 0.037, "O": 0.061}, "rms_displacement_by_axis_at_298_K_Å": {"Gd": {"a": 0.063, "b": 0.07, "c": 0.07}, "Y": {"a": 0.066, "b": 0.071, "c": 0.071}, "V": {"a": 0.06, "b": 0.07, "c": 0.07}, "O": {"a": 0.087, "b": 0.1, "c": 0.1}}}, "ground_state": {"method": "r²SCAN", "program": "dft", "energy_above_hull_meV_per_atom": 1, "magnetic_order": "ferromagnetic", "kind_of_order_is_decided_in_this_method": false}, "notes_on_the_results": {"notes": ["The zone's boundary is listed only where a wave doubles the cell. The softest mode there has 38% of its kinetic energy on Gd, 24% on O, 20% on V and 18% on Y, and moves the atoms mostly along a.", "The forces are those of its calculated ferromagnetic order at 0 K.", "The remaining notes are on the crystal's structure and ground state.", "The magnetic order is undecided, since the lowest states are too close to rank with confidence."]}, "run_times": {"this_property": ["r²SCAN single point, 171 runs (spin-polarised): from 31 s (24 atoms, 64 k-points) to 3.6 min (48 atoms, 32 k-points) on 16 vCPUs (Intel Xeon), summing to 4.8 h.", "PBEsol+U single point (24 atoms, 32 k-points, spin-polarised): 30 s on 4 vCPUs (Intel Xeon).", "PBEsol+U single point (24 atoms, 120 k-points, spin-polarised): 27 s on 16 vCPUs (Intel Xeon).", "PBEsol+U relaxation (24 atoms, 32 k-points, spin-polarised, 6 steps): 24 s on 16 vCPUs (Intel Xeon).", "PBEsol+U single point with band energies, 2 runs (24 atoms, 120 k-points, spin-polarised): 38 s (bands at 4 k-points) and 1.8 min (bands at 56 k-points) on 16 vCPUs (Intel Xeon).", "PBEsol+U DFPT permittivity and Born charges with their ground state (24 atoms, 48 k-points, further k-points of its own for the field's response, spin-polarised): 2.1 min on 16 vCPUs (Intel Xeon).", "phonopy, phonon spectrum and thermal properties from given force constants (24 atoms): 12 s on 4 vCPUs (Intel Xeon).", "phonopy, phonon density of states from given force constants (24 atoms): 2 s on 4 vCPUs (Intel Xeon).", "phonopy, phonon dispersion from given force constants (24 atoms): 2 s on 4 vCPUs (Intel Xeon).", "Together these used 79 vCPU-hours."]}}